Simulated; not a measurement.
{"formula": "Sc2CoNi", "space_group": "Amm2", "property": "plasma frequency and Fermi velocity", "method": {"name": "r²SCAN", "program": "The DFT code and BoltzTraP2 26.3.1", "known_error": "In our tests on 28 metals, its plasma frequencies missed the measured ones by 13% in the median and were mostly too high, most of all in the magnets Fe and FeSn, at 1.7 and 2.6 times the measured."}, "notes": ["BoltzTraP2 interpolated the bands from 270 irreducible k-points. The sums over the Fermi surface are at 300 K, without spin–orbit coupling. The plasma frequency is Drude's, unscreened. All electrons are taken to have one mean free path λ, which isn't calculated. Correlations that make electrons heavier are left out.", "These are the figures of the magnetic order that is given, and can change much with that order.", "The remaining notes are on the crystal's structure and ground state.", "r²SCAN puts the magnetic metals Cr, Fe and Co too low in energy beside many of their compounds, so one that has been made can seem unstable, most of all where that element is among its competing phases.", "r²SCAN can give a metal moments that are too large, or that the real one lacks, and can choose the wrong order."], "values": {"plasma_frequency_eV": 2.39, "rms_fermi_velocity_1e5_m_per_s": 2.13, "resistivity_times_mean_free_path_1e-16_ohm_m2": 21.8, "lowest_plasma_frequency_eV": 1.55, "highest_plasma_frequency_eV": 3.01, "resistivity_times_mean_free_path_along_best_axis_1e-16_ohm_m2": 16.0, "resistivity_times_mean_free_path_along_worst_axis_1e-16_ohm_m2": 40.1}, "structure": {"cell": {"a": 3.828, "b": 3.49, "c": 9.924}, "sites": [["Sc", "2a", 0, 0, 0], ["Sc", "2b", 0.5, 0, 0.29], ["Co", "2a", 0, 0, 0.7146], ["Ni", "2b", 0.5, 0, 0.5717]], "relaxed_in": "r²SCAN", "starting_structure": "a calculated one from the Alexandria database"}, "ground_state": {"method": "r²SCAN", "program": "dft", "energy_above_hull_meV_per_atom": 140, "magnetic_order": "antiferromagnetic"}, "notes_on_the_results": {"notes": ["The plasma frequency is 3.01 eV along a, 2.37 along b and 1.55 along c, with a root mean square of 2.39. On their own k-mesh, these sums have 0.79 states per eV and atom at the Fermi level.", "The resistivity times λ is 16.0 × 10⁻¹⁶ Ω m² along a, 19.8 along b and 40.1 along c, with a harmonic mean of 21.8.", "The remaining notes are on the crystal's structure and ground state.", "The crystal lies 140 meV per atom above another structure of this formula, one from Alexandria in space group P4/mmm."]}, "run_times": {"this_property": ["r²SCAN single point with band energies, 3 runs (8 atoms, 1,650 k-points, spin-polarised): from 41 s (bands at 110 k-points) to 59 s (bands at 270 k-points) on 16 vCPUs (Intel Xeon), summing to 2.6 min.", "BoltzTraP2, band interpolation and Boltzmann transport, 2 runs (8 atoms, 14 bands): 5 s (110 irreducible k-points) and 5 s (270 irreducible k-points) on 4 vCPUs (AMD EPYC).", "Together these used 42 vCPU-minutes."]}}